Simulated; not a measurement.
{"formula": "CuScO2", "space_group": "R-3m", "property": "core-level shift in X-ray photoemission", "of": {"line": "Sc 2p", "reference": "scandium, in space group 194"}, "method": {"name": "r²SCAN without spin–orbit coupling, with a core electron taken out of one atom in a supercell of 64 atoms, and the valence electrons relaxed (ΔSCF). Our own script subtracts the reference crystal's result", "program": "VASP 6.6.1, with our DFT code and pydefect 0.10.1 for a charged supercell's images", "known_error": "In our tests on 16 lines of oxides with a gap, 11 shifts were 0.4 to 1.5 eV above the measured ones, by 1.1 on average, and the others, which were Ti's and those of the narrow-gap Bi₂O₂Se, were up to 0.8 below them."}, "notes": ["The hole leaves the supercell charged. The screening part includes a correction of +0.40 eV for its periodic images, with the electrons' permittivity of 4.9 to 5.8 that our DFT code gives in r²SCAN.", "Counted from the valence band's top, as the known error's measurements of such crystals are too, a shift tells as much of that top as of the atom's charge. Counted from the Fermi level, as most spectra are, the line would lie higher by up to that top's real distance from the conduction band. The top is r²SCAN's, whose error differs between kinds of state, so a small shift between two crystals with unlike tops may be the functional's.", "A positive shift is a higher binding energy than the reference's. The initial-state part is from the level's depth in the ground state, and the screening part is positive where the hole is screened less well than in the reference. Satellites, vibrations and surfaces are left out.", "The level's depth is from the crystal's own cell, and the screening part from two runs of the supercell with the same settings, with the hole and without. There the hole's atom is a species of its own, and the others may have softer PAW files.", "The reference was calculated at its measured structure.", "The remaining notes are on the crystal's structure and ground state.", "r²SCAN binds monovalent Cu in oxides too weakly against divalent Cu and the metal, by about 0.1 eV for each Cu atom in our test against measurement. So it makes Cu₂O unstable against CuO and Cu, though the real one is stable.", "r²SCAN puts Cu's and Ag's filled d levels too high, so such a compound's gap is typically 0.8 to 1.5 eV too narrow, and can close."], "values": {"binding_energy_from_the_valence_band_top_eV": 399.77, "binding_energy_shift_eV": 1.47, "initial_state_part_eV": -0.71, "screening_part_eV": 2.18, "counted_from": "the valence band's top", "reference_counted_from": "the Fermi level"}, "structure": {"cell": {"a": 3.216, "c": 17.031}, "sites": [["Cu", "3a", 0, 0, 0], ["Sc", "3b", 0, 0, 0.5], ["O", "6c", 0, 0, 0.107]], "relaxed_in": "r²SCAN", "starting_structure": "a measured one from the Crystallography Open Database"}, "ground_state": {"method": "r²SCAN", "program": "our DFT code", "energy_above_hull_meV_per_atom": 12, "magnetic_order": "none"}, "run_times": {"this_property": ["Our DFT code, r²SCAN DFPT permittivity and Born charges with their ground state (4 atoms, 432 k-points, 576-point k-mesh for the field's response in a reduced basis): 54 s on 4 vCPUs (AMD EPYC).", "pydefect, image-charge correction: 2 s on 4 vCPUs (AMD EPYC).", "Its runs, timed or not, include those on its reference."]}}